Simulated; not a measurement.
{"formula": "MnTa2S6", "space_group": "C2/m", "property": "band gap", "method": {"name": "HSE06, without phonons or spin–orbit coupling, but for the values that name the coupling", "program": "dft", "known_error": "In our tests on 44 magnetic insulators of 3d metals, HSE06 missed the measured gap, mostly an edge of absorption, by 0.7 eV on average, and was usually too wide."}, "notes": ["Whether the gap is direct is judged in the zone of the magnetic cell, which is 4 times as large as the crystal's primitive cell and folds its bands.", "HSE06 can hold up moments and open a false gap in a compound that is really a metal, as many with one d electron or a mixed valence are.", "That is with the moments along c, and is only an estimate, since a magnet's band edges may be other states in the two methods.", "The remaining notes are on the crystal's structure and ground state.", "r²SCAN+rVV10 can choose the wrong magnetic order, or give one to a crystal that really has none."], "caution": "The crystal's structure or ground state is in some doubt; see the notes after the results.", "values": {"band_gap_eV": 0.51, "gap_type": "indirect", "least_direct_gap_eV": 0.62, "band_gap_with_spin_orbit_eV": 0.51}, "structure": {"cell": {"a": 12.085, "b": 3.288, "c": 9.954, "beta": 117.39}, "sites": [["Mn", "2a", 0, 0, 0], ["Ta", "4i", 0.3195, 0, 0.7088], ["S", "4i", 0.0086, 0, 0.2345], ["S", "4i", 0.2123, 0, 0.124], ["S", "4i", 0.3371, 0, 0.4584]], "relaxed_in": "r²SCAN+rVV10", "starting_structure": "a calculated one from the Alexandria database"}, "ground_state": {"method": "r²SCAN+rVV10", "program": "dft", "energy_above_hull_meV_per_atom": 48, "band_gap_eV": 0.22, "band_gap_with_spin_orbit_eV": 0.22, "magnetic_order": "antiferromagnetic"}, "notes_on_the_results": {"notes": ["Spin–orbit coupling doesn't change the gap in r²SCAN+rVV10 on this structure, and so is taken not to change HSE06's.", "The coupling changes the ground state's gap by at most a third, and on average narrows its direct gaps by under a third of the least one, so the bands are taken not to be inverted by it.", "The remaining notes are on the crystal's structure and ground state.", "Another structure of this formula, one from Alexandria in space group C2/m too but with its atoms arranged differently, lies 15 meV per atom below the crystal.", "A non-collinear magnetic order, of which none was calculated, is likely to be lower.", "The ground state's band edges weren't searched for again with spin–orbit coupling, so its gap with that may be too wide.", "Calculated moments can open a gap as narrow as this crystal's in one that is really a metal, as r²SCAN's do in TaSe₂, though a real gap may also be wider."]}, "run_times": {"this_property": ["HSE06 single point with band energies, 6 runs (36 atoms, 12 k-points, spin-polarised): from 84 s (bands at 7 k-points) to 1.9 min (bands at 15 k-points) on 32 vCPUs (AMD EPYC), summing to 10 min.", "PBEsol+U single point, 2 runs (36 atoms, 4 k-points, spin-polarised): 14 to 22 s each on 4 vCPUs (AMD EPYC).", "PBEsol+U search for the lowest filling of the orbitals (36 atoms, 4 k-points, spin-polarised, light settings): 63 s on 4 vCPUs (AMD EPYC).", "Together these used 5.4 vCPU-hours."]}}